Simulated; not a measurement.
{"formula": "Pr3Ru2Ge2", "space_group": "Pbcm", "property": "plasma frequency and Fermi velocity", "method": {"name": "r²SCAN", "program": "Our DFT code and BoltzTraP2 26.3.1", "known_error": "In our tests on 28 metals, its plasma frequencies missed the measured ones by 13% in the median and were mostly too high, most of all in the magnets Fe and FeSn, at 1.7 and 2.6 times the measured."}, "notes": ["BoltzTraP2 interpolated the bands from 2924 irreducible k-points. The sums over the Fermi surface are at 300 K, without spin–orbit coupling. The plasma frequency is Drude's, unscreened. All electrons are taken to have one mean free path λ, which isn't calculated. Correlations that make electrons heavier are left out.", "The remaining notes are on the crystal's structure and ground state.", "Pr is calculated as trivalent, with its 4f electrons held in the core, so their moment and levels are left out. Its PAW file is pslibrary's, regenerated with an added f projector that was set by agreement with VASP."], "values": {"plasma_frequency_eV": 1.81, "rms_fermi_velocity_1e5_m_per_s": 2.85, "resistivity_times_mean_free_path_1e-16_ohm_m2": 46.2, "lowest_plasma_frequency_eV": 1.2, "highest_plasma_frequency_eV": 2.51, "resistivity_times_mean_free_path_along_best_axis_1e-16_ohm_m2": 26.3, "resistivity_times_mean_free_path_along_worst_axis_1e-16_ohm_m2": 84.5}, "structure": {"cell": {"a": 5.781, "b": 7.989, "c": 13.723}, "sites": [["Pr", "4d", 0.1286, 0.2378, 0.25], ["Pr", "8e", 0.3494, 0.5968, 0.0985], ["Ru", "8e", 0.1465, 0.5298, 0.5894], ["Ge", "4c", 0.1108, 0.25, 0], ["Ge", "4d", 0.3597, 0.8896, 0.25]], "relaxed_in": "r²SCAN", "starting_structure": "a calculated one from the Materials Project"}, "ground_state": {"method": "r²SCAN", "program": "our DFT code", "energy_above_hull_meV_per_atom": 11, "magnetic_order_without_4f_moments": "none"}, "notes_on_the_results": {"notes": ["The plasma frequency is 2.51 eV along b, 1.45 along c and 1.20 along a, with a root mean square of 1.81. On their own k-mesh, these sums have 0.35 states per eV and atom at the Fermi level.", "The resistivity times λ is 26.3 × 10⁻¹⁶ Ω m² along b, 65.9 along c and 84.5 along a, with a harmonic mean of 46.2."]}, "run_times": {"this_property": ["Our DFT code, r²SCAN single point with band energies, 16 runs (28 atoms, 105 k-points): from 24 s (bands at 72 k-points) to 4.7 min (bands at 540 k-points) on 16 vCPUs, summing to 33 min.", "BoltzTraP2, band interpolation and Boltzmann transport, 6 runs (28 atoms, 12 bands): from 4 s (30 irreducible k-points) to 85 s (2,924 irreducible k-points) on 4 vCPUs (AMD EPYC), summing to 1.9 min.", "Together these used 8.9 vCPU-hours."]}}